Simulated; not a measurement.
{"formula": "La5Ru2Ga", "space_group": "I4/mcm", "property": "relaxed structure and formation energy", "method": {"name": "r²SCAN", "program": "dft", "known_error": "On alloys and other crystals with few anions or none in our tests, it missed measured formation enthalpies by 0.05 eV per atom and volumes by 1.5% on average. Its competing phases and elements may have used any of our builds. Put on one zero, their energies agreed within 0.13 meV per atom in nine of ten, but about one magnetic run in fifty ended in another state."}, "notes": ["A learned potential took the relaxation's first steps, and DFT finished it. No distortion of lower symmetry was looked for, except any that an order of spins or orbitals brings, so the crystal may be unstable against one.", "The hull is built from a list of measured and predicted phases of these elements, in the same method. Most of those were relaxed by a learned potential and then loosely by DFT, which in a few left the potential's cell as it was.", "In our tests the cohesive energies of 22 transition metals missed by 0.4 eV per atom on average, and a compound carries its elements' errors in proportion.", "The states at the Fermi level are averaged over about 0.1 eV.", "A label such as La1 counts that element's sites, in the structure's order.", "The formation energy is relative to double hcp La, hcp Ru and α-Ga.", "Our list of phases has no other structure of this formula, so none was compared."], "structure": {"cell": {"a": 7.901, "c": 14.195}, "sites": [["La", "4c", 0, 0, 0], ["La", "16l", 0.1684, 0.6684, 0.133], ["Ru", "8h", 0.3608, 0.8608, 0], ["Ga", "4a", 0, 0, 0.25]], "relaxed_in": "r²SCAN", "before_relaxation": {"source": "a calculated one from the Alexandria database", "space_group": "I4/mcm", "cell": {"a": 7.963, "c": 14.036}, "sites": [["La", "4c", 0, 0, 0], ["La", "16l", 0.1659, 0.6659, 0.1342], ["Ru", "8h", 0.3612, 0.8612, 0], ["Ga", "4a", 0, 0, 0.25]]}}, "values": {"formation_energy_eV_per_atom": -0.382, "energy_above_hull_meV_per_atom": 40, "cohesive_energy_eV_per_atom": 4.77, "band_gap_eV": 0.0, "states_at_fermi_level_per_eV_per_atom": 1.06, "unenhanced_sommerfeld_coefficient_mJ_per_K2_per_mol_of_atoms": 2.49, "density_g_per_cm3": 7.24, "volume_Å3_per_atom": 27.69, "magnetic_order": "none", "dimensions_of_bonding": 3, "is_polar": false, "nearest_neighbours_Å": {"La–Ru": 2.86, "La–Ga": 3.38}, "neighbours": {"La1": "4 Ru at 3.06 Å, 8 La at 3.49 Å and 2 Ga at 3.55 Å", "La2": "3 Ru (1 at 2.86 and 2 at 3.09 Å), 2 Ga at 3.38 Å and 5 La at 3.49 to 3.79 Å", "Ru": "8 La (2 at 2.86, 2 at 3.06 and 4 at 3.09 Å) and 1 Ru at 3.11 Å", "Ga": "10 La (8 at 3.38 and 2 at 3.55 Å)"}, "lowest_mixture_of_other_formulas": [{"formula": "La3RuGa", "space_group": "Pnma", "share_of_atoms": 0.625, "formation_energy_eV_per_atom": -0.484, "structure_is_by_analogy": true}, {"formula": "La2Ru", "space_group": "Pnma", "share_of_atoms": 0.375, "formation_energy_eV_per_atom": -0.319, "structure_is_from": "OQMD"}], "energy_above_that_mixture_meV_per_atom": 40}, "notes_on_the_results": {"notes": ["The relaxed crystal is itself among the listed phases, one from Alexandria.", "No lower state came from starting with parallel or opposed spins."]}, "run_times": {"relaxation_and_ground_state": ["The learned potential PET-MAD, first guess at the structure, which DFT may not use (16 atoms): 15 s on 4 vCPUs (AMD EPYC).", "r²SCAN single point, 11 runs (16 atoms): from 16 s (75 k-points, light settings) to 75 s (75 k-points, spin-polarised, light settings) on 4 vCPUs, summing to 9.5 min.", "r²SCAN single point, 6 runs (16 atoms, 75 k-points, spin-polarised, light settings): 11 to 33 s each on 16 vCPUs (AMD EPYC), summing to 1.9 min.", "r²SCAN relaxation (16 atoms, 5×5×5 k-mesh, 6 steps): 21 s on 16 vCPUs (AMD EPYC).", "r²SCAN single point with band energies (16 atoms, 5×5×5 k-mesh, bands at 70 k-points): 20 s on 16 vCPUs (AMD EPYC).", "Together these used 81 vCPU-minutes."]}}